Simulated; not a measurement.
{"material": "amorphous SiO₂/largely crystalline HfO₂ with an oxide layer of 75% Sc and 25% Zr", "family": "dipole layers between amorphous silica and largely crystalline hafnia", "design": {"dopant": "Sc", "codopant": "Zr", "share": 25}, "added_cations_1e14_per_cm2": {"Sc": 5.44, "Zr": 1.81}, "method": "Learned potentials made this structure. NEP89 quenched the two films, and PET-MAD relaxed them, and then, with every mass set to 25 u, melted the middle of the stack at 5000 K, held it at 3200 K for 4.5 ps, cooled it to 1400 K in 9 ps and then to 100 K, and relaxed it. r²SCAN at 500 eV (PAW, Γ point, dipole correction) then relaxed it for up to 12 steps, towards 0.12 eV/Å. Atoms tagged 0 stayed where the potentials put them, and those tagged 2 moved as one body. The undoped stacks' and crystalline oxides' values were calculated beforehand in the DFT code, with the same PAW files. A threshold shift is the vacuum step of a blank, which is the same stack with a layer of HfO₂, less this stack's.", "check_against_measurements": "This method missed its check: for six elements, differences between mean shifts were 0.32 V off, where 0.25 was allowed and predicting no change gives 0.44. That supports a large change's direction, and not its size. The other quantities are unchecked. Measured with Sc alone, in other stacks: −0.05 V for a whole film of its oxide, with fixed charge taken out (Adachi et al., ECS Transactions 11(4), 157, 2007). No measured shift was compared for Zr.", "limits": "There is no silicon channel, gate metal or fixed charge, and the layer was put at the interface by hand. The potentials have no explicit long-range electrostatics. PET-MAD's energies favour large dipoles more than r²SCAN's do, so it probably exaggerates differences between layers. The slab's free faces can set its gap. The melt's height is fixed by an assumed volume for each oxide, which the added thickness mostly repeats.", "note": "This is one small glass. Its step scatters from glass to glass by 0.6 to 1.2 V, depending on the layer, so only the mean of many is a prediction. A state's shares are as the DFT code divides it among the atoms, and another division would give other shares.", "zero_of_the_shifts": "The blank only adds HfO₂ to HfO₂, which should shift nothing, yet its vacuum step lies 0.26 ± 0.05 V from that of the stack with no layer, for an unknown cause. So the zero of these shifts is unsure by about that much, and those from the blank were mostly more negative than the measured ones. This layer's mean shift is negative from the blank and positive from the stack with no layer, so the calculation doesn't show which way it moves a threshold.", "threshold_shift_of_all_cells_V": {"mean": -0.124, "standard_error": 0.065, "cells": 127, "mean_from_the_stack_with_no_layer": 0.14}, "r2SCAN": {"vacuum_step_hafnia_less_silica_eV": -1.443, "slab_gap_eV": 4.266, "highest_filled_state_shares": {"O": 0.95, "Si": 0.0, "Hf": 0.05, "Sc": 0.0, "Zr": 0.0}, "lowest_empty_state_shares": {"O": 0.35, "Si": 0.01, "Hf": 0.36, "Sc": 0.23, "Zr": 0.05}, "threshold_shift_V": -0.414, "largest_force_left_eV_per_angstrom": 0.084, "dopants": {"Sc": {"effective_coordination_number": 4.11, "oxygen_bond_angstrom": 2.046, "share_of_its_oxygens_on_Si": 0.48, "share_of_its_oxygens_on_Hf": 0.52}, "Zr": {"effective_coordination_number": 5.5, "oxygen_bond_angstrom": 2.092, "share_of_its_oxygens_on_Si": 0.27, "share_of_its_oxygens_on_Hf": 0.73}}, "Si_O_Si_bridges": 40, "oxygens_on_one_Si": 16, "O_O_bonds": 0}, "structure_from_the_learned_potentials": {"cell_angstrom": [10.5, 10.5, 29.0], "elements": "O O Si O Si O O O O O Si Si O O O O O O O Si O O Si O O O O O Si O O O O Si O Si O Si O O Si O O O Si O O O Si O Si Si Si Si Si O O O O O O O O O Si Si Si Si O Si O Si Hf O O O Hf Hf O O O O O O Hf Hf O O O O O O O O O O O O O O O Hf Hf O O Hf Hf O O Hf Hf O O O Hf O O Hf Hf Hf O Hf O O O O O Hf O O Hf Hf O Hf O O O O Hf Hf O O Hf Hf Sc O O O O O O Sc Zr O O O Sc O O Sc O Sc Zr O Sc", "tags": "000100110111100000111011001101010000010101100100101111111100111110000000112212212121222121111221222222112111122221221122112121122211211112121112111111111111111111111", "positions_angstrom": [[3.497, 2.172, 6.333], [4.709, 10.22, 8.66], [0.591, 2.062, 8.695], [7.431, 2.579, 9.33], [2.102, 1.363, 6.343], [1.678, 7.81, 5.235], [0.763, 1.78, 10.287], [2.033, 1.862, 12.589], [9.574, 1.588, 8.351], [8.54, 0.578, 10.649], [6.846, 3.988, 9.818], [9.046, 5.494, 11.65], [5.465, 3.898, 10.694], [1.025, 2.388, 5.678], [9.637, 4.157, 6.426], [4.038, 8.484, 5.887], [7.383, 0.137, 8.302], [5.687, 0.768, 6.493], [4.782, 8.297, 10.895], [4.496, 4.933, 11.491], [9.862, 6.345, 10.524], [10.448, 8.305, 8.968], [4.527, 1.022, 9.619], [7.971, 4.592, 10.828], [1.365, 6.654, 7.616], [8.922, 6.267, 8.047], [7.897, 7.919, 9.82], [2.346, 7.924, 9.895], [2.509, 8.99, 5.993], [8.661, 9.278, 12.56], [2.26, 10.498, 5.468], [3.11, 0.898, 10.341], [4.19, 7.248, 8.264], [8.236, 1.189, 9.17], [9.948, 6.637, 5.7], [6.011, 10.142, 7.634], [7.526, 5.428, 6.006], [3.87, 7.382, 9.841], [5.747, 3.474, 6.408], [4.523, 10.339, 12.725], [4.978, 2.168, 6.947], [8.144, 6.54, 12.589], [5.924, 2.782, 17.853], [4.911, 2.234, 8.591], [9.001, 5.64, 6.555], [5.35, 5.814, 12.496], [5.216, 6.1, 6.368], [1.629, 1.094, 7.892], [1.599, 8.951, 13.128], [0.963, 3.523, 8.055], [4.538, 8.749, 12.498], [9.253, 7.238, 9.296], [5.544, 1.086, 12.412], [1.791, 0.988, 11.285], [8.534, 0.404, 12.272], [3.84, 5.876, 10.357], [3.094, 8.232, 13.033], [1.414, 9.977, 11.86], [6.573, 4.87, 8.461], [2.074, 9.091, 7.546], [9.692, 1.206, 13.017], [5.636, 1.081, 10.788], [3.126, 10.185, 17.787], [4.883, 2.338, 13.135], [9.138, 3.323, 17.003], [6.244, 4.941, 6.854], [4.938, 7.596, 6.896], [1.471, 7.997, 8.541], [6.199, 8.6, 7.168], [1.042, 6.544, 6.017], [1.518, 5.007, 5.733], [0.704, 3.779, 6.453], [1.333, 6.667, 18.362], [4.513, 2.584, 19.942], [6.349, 6.53, 21.95], [9.849, 4.007, 21.76], [6.097, 4.004, 19.586], [8.098, 5.415, 22.242], [8.094, 9.294, 23.696], [7.966, 4.874, 20.126], [6.349, 4.005, 21.758], [8.936, 2.77, 18.595], [2.848, 6.529, 21.951], [8.235, 0.198, 20.033], [4.598, 5.416, 22.242], [1.097, 0.167, 22.228], [8.102, 6.855, 23.762], [8.182, 4.627, 16.815], [9.848, 1.286, 21.942], [7.917, 7.2, 15.24], [1.682, 2.043, 15.24], [1.23, 9.685, 14.561], [4.475, 5.146, 20.04], [4.596, 9.295, 23.699], [4.598, 6.854, 23.765], [10.312, 7.568, 16.296], [6.345, 9.258, 21.746], [4.596, 4.041, 23.711], [9.848, 6.532, 21.94], [4.596, 1.599, 23.756], [9.848, 9.261, 21.744], [6.349, 8.004, 23.332], [5.88, 4.178, 16.29], [5.463, 7.967, 18.778], [2.848, 9.256, 21.746], [8.647, 6.887, 17.121], [9.866, 4.344, 19.656], [2.866, 2.419, 18.011], [0.183, 3.866, 17.099], [1.097, 5.415, 22.241], [9.848, 8.003, 23.327], [1.099, 4.041, 23.713], [1.098, 1.598, 23.758], [1.21, 5.294, 20.084], [2.848, 8.004, 23.333], [2.847, 1.282, 21.94], [9.072, 9.964, 15.256], [4.552, 1.258, 18.377], [9.848, 2.748, 23.34], [6.348, 2.748, 23.338], [4.632, 10.381, 19.976], [2.099, 3.561, 16.478], [8.097, 4.041, 23.714], [2.61, 7.398, 16.835], [2.846, 4.005, 21.757], [2.977, 7.334, 19.415], [10.196, 4.828, 12.554], [4.596, 0.166, 22.226], [1.093, 6.854, 23.762], [6.348, 1.282, 21.944], [10.073, 1.056, 19.468], [2.735, 3.701, 19.67], [8.098, 1.599, 23.76], [2.698, 9.319, 19.579], [1.213, 0.12, 20.156], [2.702, 5.009, 17.968], [6.0, 5.319, 18.048], [1.096, 9.294, 23.698], [3.112, 2.965, 13.785], [8.098, 0.169, 22.227], [9.864, 6.077, 18.548], [10.162, 0.339, 17.678], [6.614, 9.433, 19.384], [2.848, 2.748, 23.336], [7.326, 8.11, 11.645], [0.656, 7.598, 13.187], [5.187, 6.125, 15.87], [0.779, 2.778, 19.768], [8.015, 8.598, 17.995], [1.948, 4.608, 14.631], [6.733, 4.394, 14.552], [1.611, 9.109, 16.662], [6.368, 6.264, 14.173], [1.018, 8.62, 18.531], [8.913, 2.055, 16.027], [3.144, 4.433, 12.301], [8.33, 0.033, 16.948], [5.886, 8.227, 13.208], [6.309, 0.182, 17.869], [1.396, 5.6, 13.048], [7.064, 0.814, 12.876], [10.4, 1.053, 14.794], [4.38, 6.599, 17.975], [4.082, 3.392, 15.677], [9.441, 8.231, 14.375]]}, "structure_after_r2SCAN": {"cell_angstrom": [10.5, 10.5, 29.0], "elements": "O O Si O Si O O O O O Si Si O O O O O O O Si O O Si O O O O O Si O O O O Si O Si O Si O O Si O O O Si O O O Si O Si Si Si Si Si O O O O O O O O O Si Si Si Si O Si O Si Hf O O O Hf Hf O O O O O O Hf Hf O O O O O O O O O O O O O O O Hf Hf O O Hf Hf O O Hf Hf O O O Hf O O Hf Hf Hf O Hf O O O O O Hf O O Hf Hf O Hf O O O O Hf Hf O O Hf Hf Sc O O O O O O Sc Zr O O O Sc O O Sc O Sc Zr O Sc", "tags": "000100110111100000111011001101010000010101100100101111111100111110000000112212212121222121111221222222112111122221221122112121122211211112121112111111111111111111111", "positions_angstrom": [[3.497, 2.172, 6.333], [4.709, 10.22, 8.66], [0.591, 2.062, 8.695], [7.437, 2.574, 9.343], [2.102, 1.363, 6.343], [1.678, 7.81, 5.235], [0.781, 1.794, 10.286], [2.028, 1.785, 12.627], [9.574, 1.588, 8.351], [8.556, 0.526, 10.622], [6.862, 3.991, 9.811], [9.063, 5.504, 11.61], [5.492, 3.911, 10.696], [1.025, 2.388, 5.678], [9.637, 4.157, 6.426], [4.038, 8.484, 5.887], [7.383, 0.137, 8.302], [5.687, 0.768, 6.493], [4.805, 8.326, 10.832], [4.493, 4.924, 11.476], [9.895, 6.338, 10.488], [10.448, 8.305, 8.968], [4.557, 1.023, 9.617], [8.003, 4.589, 10.798], [1.365, 6.654, 7.616], [8.922, 6.267, 8.047], [7.913, 7.93, 9.778], [2.343, 7.904, 9.895], [2.509, 8.99, 5.993], [8.839, 9.323, 12.555], [2.26, 10.498, 5.468], [3.155, 0.967, 10.362], [4.19, 7.248, 8.264], [8.236, 1.189, 9.17], [9.948, 6.637, 5.7], [6.011, 10.142, 7.634], [7.526, 5.428, 6.006], [3.876, 7.394, 9.83], [5.747, 3.474, 6.408], [4.588, 10.333, 12.716], [4.978, 2.168, 6.947], [8.14, 6.588, 12.466], [6.189, 2.854, 17.678], [4.911, 2.234, 8.591], [9.001, 5.64, 6.555], [5.245, 5.773, 12.585], [5.216, 6.1, 6.368], [1.629, 1.094, 7.892], [1.686, 8.932, 13.017], [0.963, 3.523, 8.055], [4.612, 8.749, 12.432], [9.267, 7.237, 9.279], [5.618, 1.061, 12.373], [1.81, 0.988, 11.266], [8.629, 0.436, 12.252], [3.877, 5.895, 10.351], [3.179, 8.22, 12.969], [1.467, 9.943, 11.748], [6.573, 4.87, 8.461], [2.074, 9.091, 7.546], [9.773, 1.303, 12.921], [5.7, 1.033, 10.753], [3.42, 10.272, 17.608], [4.962, 2.335, 13.057], [9.365, 3.411, 16.887], [6.244, 4.941, 6.854], [4.938, 7.596, 6.896], [1.471, 7.997, 8.541], [6.199, 8.6, 7.168], [1.042, 6.544, 6.017], [1.518, 5.007, 5.733], [0.704, 3.779, 6.453], [1.56, 6.779, 18.153], [4.808, 2.664, 19.79], [6.622, 6.601, 21.77], [10.122, 4.078, 21.58], [6.378, 4.089, 19.41], [8.372, 5.486, 22.062], [8.368, 9.365, 23.516], [8.233, 4.96, 19.946], [6.622, 4.076, 21.578], [9.154, 2.827, 18.462], [3.122, 6.6, 21.772], [8.511, 0.27, 19.85], [4.871, 5.486, 22.062], [1.37, 0.238, 22.048], [8.375, 6.926, 23.582], [8.438, 4.728, 16.701], [10.121, 1.357, 21.762], [8.066, 7.289, 15.148], [1.878, 2.058, 15.222], [1.344, 9.707, 14.43], [4.745, 5.223, 19.874], [4.869, 9.366, 23.52], [4.872, 6.925, 23.585], [10.49, 7.563, 16.168], [6.619, 9.329, 21.567], [4.87, 4.112, 23.531], [10.122, 6.603, 21.76], [4.869, 1.67, 23.577], [10.122, 9.332, 21.565], [6.622, 8.075, 23.153], [6.033, 4.231, 16.133], [5.687, 8.069, 18.587], [3.122, 9.326, 21.566], [8.837, 6.918, 17.015], [10.14, 4.435, 19.464], [3.13, 2.502, 17.89], [0.404, 3.984, 17.083], [1.37, 5.486, 22.061], [10.122, 8.073, 23.147], [1.372, 4.112, 23.533], [1.371, 1.669, 23.579], [1.481, 5.376, 19.902], [3.122, 8.075, 23.153], [3.121, 1.353, 21.761], [9.261, 10.071, 15.173], [4.828, 1.34, 18.234], [10.122, 2.819, 23.16], [6.621, 2.818, 23.158], [4.88, 10.461, 19.821], [2.3, 3.63, 16.393], [8.37, 4.112, 23.535], [2.857, 7.501, 16.634], [3.12, 4.076, 21.577], [3.205, 7.412, 19.23], [10.187, 4.851, 12.556], [4.87, 0.237, 22.046], [1.367, 6.925, 23.582], [6.621, 1.353, 21.764], [10.361, 1.144, 19.322], [3.015, 3.801, 19.517], [8.371, 1.67, 23.581], [2.984, 9.391, 19.416], [1.495, 0.185, 19.977], [2.958, 5.103, 17.794], [6.234, 5.396, 17.87], [1.37, 9.364, 23.519], [3.191, 2.948, 13.701], [8.371, 0.24, 22.047], [10.099, 6.224, 18.454], [10.449, 0.444, 17.526], [6.876, 9.49, 19.239], [3.121, 2.819, 23.156], [7.459, 8.269, 11.595], [0.744, 7.59, 13.09], [5.348, 6.176, 15.731], [1.052, 2.86, 19.616], [8.257, 8.671, 17.878], [2.037, 4.612, 14.534], [6.95, 4.464, 14.444], [1.943, 9.262, 16.512], [6.527, 6.321, 14.048], [1.299, 8.733, 18.328], [9.175, 2.168, 15.886], [3.111, 4.343, 12.164], [8.579, 0.12, 16.882], [5.985, 8.242, 13.099], [6.578, 0.267, 17.748], [1.434, 5.58, 12.957], [7.133, 0.771, 12.846], [10.59, 1.125, 14.666], [4.611, 6.684, 17.793], [4.243, 3.452, 15.521], [9.626, 8.307, 14.359]]}, "run_times": ["melt and quench of 2 cells with the learned potential PET-MAD, 64 runs (165 atoms): 1,986 to 4,777 s each on 4 vCPUs (AMD EPYC, Intel Xeon).", "r²SCAN relaxation, 128 runs (165 atoms): 116 to 967 s each on 16 vCPUs (AMD EPYC, Intel Xeon).", "HSE06 single point, 4 runs (165 atoms): 430 to 681 s each on 16 vCPUs (AMD EPYC)."]}